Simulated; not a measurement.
{"conductor": "NiSi2 (fluorite)", "boundary": "Σ5 (210)[001] symmetric tilt boundary", "disorientation_deg": 36.9, "series": ["The resistance of grain boundaries in NiSi2 (fluorite): symmetric tilt about [001]", "The resistance of grain boundaries in NiSi2 (fluorite): symmetric tilt about [11-2]", "The resistance of grain boundaries in NiSi2 (fluorite): the misorientation of the (310) twin, on other planes through [001]", "The resistance of the Σ5 (210)[001] symmetric tilt boundary in cubic conductors"], "method": "Landauer transmission at zero bias between two semi-infinite perfect crystals, from plane-wave PAW DFT in our DFT code, in r²SCAN, PBEsol and LAK (the meta-GGA of Lebeda, Aschebrock and Kümmel), all on one structure. The junction's potential comes from a slab of 243 atoms, with about 15 Å or more of each crystal, k-points that span 38 Å or more, a Gaussian smearing of 0.1 eV and no search for lower electronic states. The program then solved that slab again with Fermi–Dirac occupations at 300 K, on k-points that it chose for an error of 1% in the resistance (192 inequivalent ones in r²SCAN, where the table of runs counts the first run's). Each crystal's potential comes from a bulk run of its own. The plane waves fade out smoothly around 480 eV in r²SCAN, 360 eV in PBEsol and 570 eV in LAK. The conductance per area, G, is averaged over the electrons' energies at 300 K, with the atoms at rest, and is summed over 712 inequivalent k-points in r²SCAN, which the program refined. With G₁ and G₂ the perfect crystals' ballistic conductances, the specific resistance is 1/G − (1/G₁ + 1/G₂)/2, a formula that takes the arriving electrons' directions to be randomised. 1 fΩ m² is 10⁻¹⁵ Ω m².", "structure_found_by": "The clean boundary is flat, ordered and at 0 K. 6,243 trials on interatomic potentials, ranked by the learned potential PET-MAD, proposed its forms, at the crystal's own composition. r²SCAN relaxed the best in a periodic bicrystal, whose boundaries are about 13 Å apart, and this is the lowest that ended soundly, or the simplest that ties with it. It was then set between two perfect crystals at r²SCAN's lattice, which were held at the offset of that bicrystal's grains, and r²SCAN relaxed the 19 Å between them again, in a slab with about 7 Å or more of each.", "tests": "On 15 ordered grain boundaries in 11 conductors, 25 Å of each crystal in the slab changed the resistance by at most 0.5%. Relaxing a region about 10 Å thicker around each of those boundaries changed its resistance by at most 2%. As a second code, SIESTA with TBtrans repeated 200 of our smaller ordered boundaries in PBEsol, on the same structures and by the same formula. Of those, 95 had a guest, and 183 were drawn at random. It gave no result on 2 more. Our DFT code's whole resistance differed from SIESTA's by a median 1.3%, and by at most 20%.", "lab_check": "We found no usable measurement of the resistance of a boundary or fault in such a compound. On elemental metals' clean boundaries this method missed its lab check, as in earlier studies, since real polycrystals resisted up to several times as much.", "doubts": ["Some of these results are doubtful; see the notes after them."], "results": {"r²SCAN": {"specific_resistance_fOhm_m2": 4.18, "conductance_per_fOhm_m2": 0.1651, "perfect_crystal's_ballistic_conductance_per_fOhm_m2": 0.533, "percent_of_channels_reflected": 69.0, "program's_estimate_of_the_k_sum's_error_in_the_conductance_percent": 0.8}, "PBEsol": {"specific_resistance_fOhm_m2": 3.41, "conductance_per_fOhm_m2": 0.1936, "perfect_crystal's_ballistic_conductance_per_fOhm_m2": 0.57, "percent_of_channels_reflected": 66.0, "program's_estimate_of_the_k_sum's_error_in_the_conductance_percent": 0.8}, "LAK": {"specific_resistance_fOhm_m2": 4.74, "conductance_per_fOhm_m2": 0.1496, "perfect_crystal's_ballistic_conductance_per_fOhm_m2": 0.515, "percent_of_channels_reflected": 70.9, "program's_estimate_of_the_k_sum's_error_in_the_conductance_percent": 0.8}}, "range_across_methods_as_percent_of_their_mean": 32.4, "resistivity_that_one_such_boundary_across_a_line_every_10_nm_would_add_uOhm_cm": {"r²SCAN": 41.8, "PBEsol": 34.1, "LAK": 47.4}, "copper_calculated_likewise": {"boundary": "Σ5 (210)[001] symmetric tilt boundary", "specific_resistance_fOhm_m2": {"r²SCAN": 0.142, "PBEsol": 0.14, "LAK": 0.146}, "this_boundary's_over_that": {"r²SCAN": 29, "PBEsol": 24, "LAK": 32}}, "the_boundary": {"about": "In r²SCAN, for the clean boundary in the periodic bicrystal. A bond joins unlike atoms within 2.92 Å. An atom is disturbed if its neighbours lie, as a root mean square, over a tenth of the shortest bond from their places in either grain.", "lattice_constants_A": [5.386, 5.386, 5.386], "energy_J_m2": 0.953, "excess_volume_A3_per_A2": 0.22, "repeat's_area_A2": 64.9, "the_boundary's_plane_is": "no mirror or glide plane", "disturbed_atoms_per_nm2": 60.1, "net_bonds_missing_per_nm2": 9.2, "shortest_distances_A": {"bicrystal": {"Ni–Ni": 2.43, "Ni–Si": 2.23, "Si–Si": 2.35}, "bulk": {"Ni–Ni": 3.81, "Ni–Si": 2.33, "Si–Si": 2.69}}}, "its_electrons": {"method": "r²SCAN", "percent_reflected_at_0.15_eV_below_the_Fermi_level_at_it_and_0.15_eV_above": [70, 69, 67], "least_and_most_Bader_charge_e": {"between_the_crystals": {"Si": [0.17, 0.62], "Ni": [-1.05, -0.36]}, "in_the_lower_crystal": {"Si": 0.49, "Ni": -0.99}}}, "structure": {"repeat_in_the_plane_A": [[8.0791, 6.0218, 0.0], [-2.693, 6.0218, 0.0]], "lower_crystal": {"fills_the_heights_below_A": 3.328, "vectors_A": [[-5.3861, 0.0, 0.0], [-2.693, -6.0218, 0.0], [-2.693, -2.4087, 1.2044]], "atoms_A": [["Ni", 0.013, 5.992, 6.64], ["Si", 1.36, 5.39, 8.447], ["Si", 4.053, 4.186, 12.06]]}, "atoms_between_A": [["Si", -1.334, 2.97, 3.621], ["Si", 1.366, 8.988, 3.632], ["Si", 4.047, 8.988, 3.632], ["Si", 1.358, 2.968, 3.619], ["Ni", 5.397, 10.795, 4.211], ["Ni", 2.709, 4.769, 4.201], ["Si", 4.052, 6.567, 4.834], ["Si", -1.331, 6.57, 4.823], ["Si", 1.365, 6.569, 4.824], ["Si", 6.737, 6.565, 4.828], ["Ni", 2.707, 8.362, 5.45], ["Ni", 0.011, 2.345, 5.42], ["Si", 1.362, 4.154, 6.001], ["Si", 4.053, 10.172, 6.021], ["Si", -1.332, 4.154, 6.007], ["Si", 4.047, 4.152, 6.014], ["Ni", 0.024, 5.95, 6.606], ["Ni", 5.389, 5.939, 6.625], ["Si", 6.735, 7.735, 7.213], ["Si", 1.368, 1.725, 7.216], ["Si", 4.052, 7.743, 7.269], ["Si", 1.362, 7.757, 7.269], ["Ni", 5.41, 9.559, 7.774], ["Ni", 2.695, 3.554, 7.773], ["Si", -1.318, 5.331, 8.415], ["Si", 1.351, 5.344, 8.43], ["Si", 6.73, 5.302, 8.447], ["Si", 4.062, 5.318, 8.467], ["Ni", 0.012, 1.083, 8.974], ["Ni", 2.706, 7.117, 9.058], ["Si", -1.311, 2.897, 9.544], ["Si", 1.331, 2.937, 9.552], ["Si", 4.073, 8.935, 9.641], ["Si", 1.335, 8.961, 9.639], ["Ni", 0.009, 4.732, 10.239], ["Ni", 5.411, 4.698, 10.244], ["Si", 1.399, 6.519, 10.888], ["Si", -1.449, 6.489, 10.886], ["Si", 4.021, 6.433, 10.931], ["Si", 6.811, 6.407, 10.887], ["Ni", 2.59, 2.232, 11.258], ["Ni", 5.489, 8.256, 11.271], ["Si", -1.555, 4.224, 11.847], ["Si", 1.506, 4.23, 11.961], ["Si", 5.313, 3.943, 12.365], ["Ni", 2.691, 6.062, 12.973], ["Si", 4.009, 7.981, 12.974], ["Si", 1.37, 7.97, 12.985], ["Si", 6.888, 7.907, 13.042], ["Si", 1.286, 2.063, 13.156], ["Ni", -2.541, 5.956, 13.375], ["Si", 4.177, 10.294, 14.141], ["Si", -1.08, 4.177, 14.16], ["Si", 3.769, 4.286, 14.172], ["Ni", 1.381, 4.21, 14.23], ["Ni", 5.432, 8.396, 14.793], ["Ni", 2.82, 2.244, 14.86], ["Si", 1.398, 6.379, 15.174], ["Si", 4.016, 6.577, 15.188], ["Si", 6.785, 6.556, 15.254], ["Si", -1.324, 6.557, 15.322], ["Ni", 5.379, 4.792, 15.898], ["Ni", -0.075, 4.773, 16.096], ["Si", 1.365, 2.998, 16.466], ["Si", 4.042, 9.007, 16.527], ["Si", 1.387, 8.983, 16.562], ["Si", 6.706, 8.995, 16.609], ["Ni", 2.733, 7.147, 17.056], ["Ni", -0.021, 1.16, 17.109], ["Si", 4.061, 5.379, 17.718], ["Si", 6.703, 5.401, 17.719], ["Si", 1.353, 5.399, 17.745], ["Si", -1.39, 5.401, 17.78], ["Ni", 2.706, 3.592, 18.342], ["Ni", 5.323, 9.619, 18.377], ["Si", 1.356, 7.791, 18.883], ["Si", 1.343, 1.8, 18.89], ["Si", 4.017, 7.787, 18.908], ["Si", 6.711, 7.816, 18.915], ["Ni", 5.379, 6.012, 19.54], ["Ni", -0.007, 6.024, 19.548], ["Si", -1.369, 4.223, 20.131], ["Si", 4.027, 4.214, 20.13], ["Si", 1.348, 4.219, 20.119], ["Si", 4.015, 10.236, 20.151], ["Ni", -0.014, 2.419, 20.704], ["Ni", 2.671, 8.42, 20.711], ["Si", 1.329, 6.634, 21.337], ["Si", 6.722, 6.639, 21.326], ["Si", 4.029, 6.636, 21.326], ["Si", -1.355, 6.648, 21.324], ["Ni", 2.683, 4.837, 21.925], ["Ni", 5.376, 10.865, 21.93]], "upper_crystal": {"fills_the_heights_above_A": 22.22, "vectors_A": [[5.3861, 0.0, 0.0], [2.693, 6.0218, 0.0], [2.693, 2.4087, 1.2044]], "atoms_A": [["Ni", 5.373, 6.051, 19.51], ["Si", 4.026, 6.653, 21.316], ["Si", 1.333, 7.858, 24.929]]}}, "notes_on_the_results": {"doubts": ["Few or none of the search's random starts led straight to this form, so a lower one may well exist."]}, "run_times": ["r²SCAN relaxation between two leads, in our DFT code (165 atoms): 21 s on one H200.", "r²SCAN transmission in our DFT code (243 atoms): 1,571 s on one H200.", "PBEsol transmission in our DFT code (243 atoms): 480 s on one H200.", "LAK transmission in our DFT code (243 atoms): 2,561 s on one H200."]}